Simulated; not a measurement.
{"formula": "Cs2Au3Sb4", "space_group": "Fmmm", "property": "Mössbauer parameters", "of": {"nucleus": "121Sb"}, "method": {"name": "r²SCAN+rVV10", "program": "dft", "known_error": "In our tests its isomer shifts missed 16 measured ones by 0.5 mm/s on average, and its quadrupole couplings missed 83 measured ones of various elements, three of them Sb's, by 10% in the median."}, "notes": ["The parameters are for atoms at rest. Velocities are for the γ ray of 37.13 keV. The coupling is eQVzz, for the ground level's tabulated quadrupole moment Q of −543 mb (Stone, IAEA, INDC(NDS)-0833, 2021).", "The isomer shift is against InSb, from the density at the nucleus by a straight line that is fitted to the measured shifts of 16 sites. In our tests that line put InSb itself at +0.47 mm/s, and not at zero. How well it ranks similar crystals hasn't been tested.", "Spin–orbit coupling is left out, which can move the gradients at and beside Au and Sb. In our tests it moved some heavy elements' by next to nothing, and Bi's in Bi₂Se₃ by over half."], "structure": {"cell": {"a": 7.325, "b": 12.71, "c": 13.141}, "sites": [["Cs", "8i", 0, 0, 0.3589], ["Au", "4a", 0, 0, 0], ["Au", "8e", 0.25, 0.25, 0], ["Sb", "16m", 0, 0.1709, 0.1272]], "relaxed_in": "r²SCAN+rVV10", "starting_structure": "a calculated one from the Open Quantum Materials Database"}, "values": {"sites": {"Sb": {"isomer_shift_mm_per_s": -1.1, "quadrupole_coupling_mm_per_s": -5.89, "Vzz_1e21_V_per_m2": 13.4, "asymmetry": 0.33, "Vzz_axis": "at 71° to its shortest bond (to Au)"}}}, "ground_state": {"method": "r²SCAN+rVV10", "program": "dft", "energy_above_hull_meV_per_atom": 34, "magnetic_order": "none"}, "notes_on_the_results": {"notes": ["By Löwdin's projections, Sb's valence shell holds 1.76 s and 3.53 p electrons, of which the p orbital along the axis of Vzz holds 1.09 electrons, and the two across it 1.22 each on average. These counts move charge from anions to cations, so they compare only between sites with like neighbours, and to about 0.03 electron. In our tests an imbalance of under 0.2 electron followed the gradient poorly. In a few test crystals an s electron was worth about −19 mm/s of shift, and a p electron +1."]}, "run_times": {"this_property": ["r²SCAN+rVV10 single point with electric field gradients, 2 runs (9 atoms): 18 s (640 k-points) and 53 s (11×11×11 k-mesh) on 16 vCPUs (Intel Xeon).", "r²SCAN+rVV10 single point (9 atoms, 7×7×7 k-mesh): 18 s on 16 vCPUs (Intel Xeon).", "Together these used 24 vCPU-minutes."]}}